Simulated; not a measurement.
{"formula": "Ge3N4", "space_group": "Fd-3m", "property": "band gap", "method": {"name": "HSE06, without phonons or spin–orbit coupling, but for the values that name the coupling", "program": "dft", "known_error": "In our tests on 150 semiconductors to which it gave 1 to 4 eV, HSE06 missed the measured gap by 0.3 eV on average, and was up to about 1 eV too narrow in ionic ones."}, "notes": ["HSE06's band edges were sought on its k-mesh, at points where the ground state's bands lie at or near their edges, and where its own levels pointed to a narrower gap. So a place that symmetry doesn't fix is usually taken from those bands, and is only rough.", "Coordinates of k are in the reciprocal axes of the conventional cell."], "caution": "The crystal's structure or ground state is in some doubt; see the notes after the results.", "structure": {"origin_choice": 2, "cell": {"a": 8.215}, "sites": [["Ge", "8a", 0.125, 0.125, 0.125], ["Ge", "16d", 0.5, 0.5, 0.5], ["N", "32e", 0.2581, 0.2581, 0.2581]], "relaxed_in": "r²SCAN", "starting_structure": "a calculated one from the Materials Project"}, "values": {"band_gap_eV": 3.44, "gap_type": "indirect", "valence_top_at": "near k = (0.56, 0.56, 0)", "conduction_bottom_at": "Γ", "least_direct_gap_eV": 3.49, "least_direct_gap_at": "Γ", "band_gap_with_spin_orbit_eV": 3.42}, "ground_state": {"method": "r²SCAN", "program": "dft", "energy_above_hull_meV_per_atom": 108, "band_gap_eV": 2.68, "magnetic_order": "none"}, "notes_on_the_results": {"notes": ["The gap with spin–orbit coupling is HSE06's, less the 0.02 eV that the coupling takes from the gap in r²SCAN on this structure.", "The remaining notes are on the crystal's structure and ground state.", "The crystal lies 108 meV per atom above another structure of this formula, one from the Materials Project in space group P31c."]}, "run_times": {"this_property": ["HSE06 single point with band energies (14 atoms, 4×4×4 k-mesh, bands at 1 k-point): 11 s on 16 vCPUs (AMD EPYC).", "r²SCAN+SOC single point with band energies (14 atoms, 4×4×4 k-mesh, with a search for the band edges): 49 s on 16 vCPUs (AMD EPYC).", "Together these used 16 vCPU-minutes.", "Of these, the runs added for a study of the band edges with spin–orbit coupling used 13 vCPU-minutes."]}}